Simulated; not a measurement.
{"formula": "Ba5Sn2As", "space_group": "I4/mcm", "property": "band gap", "method": {"name": "HSE06, without phonons or spin–orbit coupling", "program": "dft", "known_error": "In our tests HSE06 closed several narrow gaps, of up to 0.3 eV, and an optical one of 0.75 eV. A zero can also be false where the real crystal has a lower symmetry."}, "caution": "The crystal's structure or ground state is in some doubt; see the notes after the results.", "values": {"band_gap_eV": 0.0}, "structure": {"cell": {"a": 8.994, "c": 16.233}, "sites": [["Ba", "4c", 0, 0, 0], ["Ba", "16l", 0.1754, 0.6754, 0.1488], ["Sn", "8h", 0.3842, 0.8842, 0], ["As", "4a", 0, 0, 0.25]], "relaxed_in": "r²SCAN", "starting_structure": "a guess, made by putting other elements into a known structure and scaling its cell"}, "ground_state": {"method": "r²SCAN", "program": "dft", "energy_above_hull_meV_per_atom": 77, "band_gap_eV": 0.0, "band_gap_with_spin_orbit_eV": 0.0, "magnetic_order": "ferromagnetic", "kind_of_order_is_decided_in_this_method": false}, "notes_on_the_results": {"notes": ["The valence and conduction bands overlap, by at least 0.11 eV.", "It isn't counted as a half-metal in HSE06: the minority spin has a gap of 0.40 eV, but the Fermi level lies at or beyond its upper edge.", "The remaining notes are on the crystal's structure and ground state.", "The magnetic order is undecided, since a rougher run with opposed spins, which are slight within the atomic spheres, ended near or below parallel spins and wasn't followed up. DFT often gives a metal weak moments that the real one lacks, so this one's may not be real."]}, "run_times": {"this_property": ["HSE06 single point with band energies (16 atoms, 3×3×3 k-mesh, bands at 7 k-points, spin-polarised): 81 s on 32 vCPUs (Intel Xeon)."]}}